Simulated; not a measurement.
{"formula": "ZnGa12Al6", "space_group": "R-3", "property": "optical response and colour of a metal", "method": {"name": "r²SCAN", "program": "dft", "known_error": "In our tests on 21 metals, its reflectance near 633 nm missed the measured one by 4 percentage points in the median, but by 19 to 28 in copper, TiN and AuAl₂, and in an earlier test by 38 in VN."}, "notes": ["The spectrum is that of independent particles, without local fields or spin–orbit coupling. The free electrons' damping isn't calculated, but taken as 0.1 eV. The transitions between bands are smeared by 0.1 eV, and their lifetimes, which would smooth peaks and dips, are left out.", "A reflectance is a flat surface's at normal incidence, and the colour is that of its mirror reflection in daylight. They and ε are means over polarisations. The film is free-standing and has that mean ε, and the sunlight is AM1.5G. The sphere is far smaller than the wavelength, and a value for a range is a mean over photon energy.", "The lowest plasmon is taken as the first energy at which ε₁ rises through zero with an ε₂ under 2, or under 5 if that zero is sharp. The strongest peak of energy loss can lie far higher. Over 8 eV ε₁ often grazes zero, so the plasmon can be many eV wide, and another zero could have counted. Its energy hasn't been tested against measurement."], "values": {"unscreened_plasma_energy_of_free_electrons_eV": 6.95, "least_unscreened_plasma_energy_over_polarisations_eV": 6.26, "polarisation_of_plasmon_and_onset": "across c", "lowest_plasmon_eV": 14.11, "interband_onset_eV": null, "reflectance_percent": {"450 nm": 89, "550 nm": 89, "633 nm": 90, "650 nm": 90}, "permittivity_at_633_nm": {"ε1": -52, "ε2": 24}, "interband_ε2": {"0.5 eV": 329, "0.75 eV": 190, "1 eV": 119, "1.25 eV": 77, "1.5 eV": 48, "2 eV": 22, "3 eV": 7.5, "5 eV": 1.6}, "plasmonic_quality_−ε1/ε2_at_633_nm": 2.2, "colour_CIELAB": {"L*": 96, "a*": 0, "b*": 0, "C*": 0}, "sunlight_absorbed_by_an_opaque_piece_percent": 11, "daylight_through_a_10_nm_film_percent": 9, "width_of_hyperbolic_range_eV": 0.0, "absorption_of_a_small_sphere_in_water_um2_per_um3": {"400 to 700 nm": 3.1, "700 to 1350 nm": 0.8}, "mean_interband_ε2_from_800_to_2500_nm": 137}, "structure": {"cell": {"a": 11.612, "c": 8.68}, "sites": [["Zn", "3a", 0, 0, 0], ["Ga", "18f", 0.0133, 0.2323, 0.438], ["Ga", "18f", 0.0662, 0.5908, 0.6316], ["Al", "18f", 0.0056, 0.8627, 0.2581]], "relaxed_in": "r²SCAN", "starting_structure": "a calculated one from the Alexandria database"}, "ground_state": {"method": "r²SCAN", "program": "dft", "energy_above_hull_meV_per_atom": 119, "magnetic_order": "none"}, "notes_on_the_results": {"notes": ["The free electrons' plasma energy is 6.95 eV (7.3 across c and 6.3 along c). The plasmon is given for light polarised across c, where the crystal conducts best. With the transitions between bands, the lowest plasmon lies at 14.11 eV, where that polarisation's ε₁ rises through zero and ε₂, with the free electrons' part, is 0.10.", "For light polarised across c, the ε₂ of the transitions between bands is already over 1 at 0.3 eV, the lowest energy that is looked at, so no onset is given. A clear window, in which it stays under 1 just above the plasmon, is looked for only where the plasmon lies under 5 eV.", "At 633 nm, depending on the polarisation, it reflects 91% across c and 87% along c, a contrast of 4 points.", "The absorption of a small sphere of it in water has no strong, clear peak between 0.5 and 5 eV, but rises to 33 μm² per μm³ by 5 eV. The sphere's plasmon needs ε₁ near −3.5 and a small ε₂."]}, "run_times": {"this_property": ["r²SCAN single point with independent-particle optics (19 atoms, 6×6×6 k-mesh, 197 bands, k·p interpolation between the k-points): 2.1 min on 16 vCPUs (Intel Xeon)."]}}